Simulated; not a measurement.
{"formula": "Y3ThRu4", "space_group": "R-3m", "property": "Bader charges", "method": {"name": "r²SCAN, with Bader's analysis of the density", "program": "our DFT code", "known_error": "In our tests on over 100 crystals, our DFT code's and VASP's mean charges of an element differed by 0.01 e in the median, and by about 0.3 e at most, in perchlorates, where our DFT code's match a calculation with all the electrons."}, "notes": ["Sites are numbered by element in the order of the structure's list, and are given only where an element's atoms differ by 0.05 e or more.", "A Bader charge is not an oxidation state: in a salt it's usually smaller, and in an alloy it also counts how the atoms share the space.", "Our own script averages the atoms' charges, and gives any maximum of the density on a bond between two like atoms of a non-metal or metalloid to those atoms.", "Electrons between the atoms, as in an electride, count as an atom's unless the density has a maximum there.", "The values leave out spin–orbit coupling."], "values": {"mean_charges_e": {"Y": 1.55, "Th": 1.23, "Ru": -1.47}, "charges_of_unlike_sites_e": {"Ru1": -1.36, "Ru2": -1.58}, "mean_basin_volumes_Å3": {"Y": 14.4, "Th": 21.1, "Ru": 24.1}}, "structure": {"cell": {"a": 4.863, "c": 23.539}, "sites": [["Y", "3a", 0, 0, 0], ["Y", "6c", 0, 0, 0.2537], ["Th", "3b", 0, 0, 0.5], ["Ru", "6c", 0, 0, 0.1271], ["Ru", "6c", 0, 0, 0.3786]], "relaxed_in": "r²SCAN", "starting_structure": "a calculated one from the Alexandria database"}, "ground_state": {"method": "r²SCAN", "program": "our DFT code", "energy_above_hull_meV_per_atom": 0, "magnetic_order": "none"}, "run_times": {"this_property": ["Our DFT code, r²SCAN single point with Bader charges (8 atoms, 500 k-points): 28 s on 4 vCPUs (Intel Xeon)."]}}